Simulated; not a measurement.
{"film": "amorphous Nb₂O₅", "guest": "Rb", "charge": "+1", "method": "Plane-wave PAW DFT in our DFT code, at Γ, in fixed periodic cells with one added atom of the guest. Many starts were proposed by a learned potential, and r²SCAN found every structure here, with a cutoff of 330 eV, coarse grids and a held total spin. Energies are single points at those structures, with a free spin and the program's search for lower electronic states, in r²SCAN, r²SCAN+rVV10 and PBEsol at 570 eV, and in HSE06 and DD-PBE0 at 510 eV. (The cutoffs are smooth, and the program's warnings quote their upper ends, 10% higher.) Another method may prefer another site, spin or path than r²SCAN's. DD-PBE0 is PBE0 with 1/ε∞ of exact exchange, here 0.21. A full shell with a wide gap was tested for a magnetic state only in r²SCAN. There is no spin–orbit coupling, and no thermal or zero-point term. A cell's highest filled and lowest empty Kohn–Sham levels are given where they lie at the guest, shifted for its images, which can put them outside the gap.", "cells": "The film is modelled by 6 periodic cells, with no surface, which were chosen from 8 for a low energy and a wide gap. First the learned potential PET-MAD-S 1.6 quenched them from the melt at a median rate of about 60 K/ps, with springs to keep hot anions from pairing. r²SCAN, in an earlier build of our DFT code, then aged each by keeping whichever of over 100 local disturbances lowered it, and r²SCAN+rVV10 relaxed it to zero stress. This record uses 2 of them.", "check_against_measurements": "This film and charge haven't been checked. In the method's main check, which it missed, singly charged ions' barriers in SiO₂ and As₂Se₃ were about a quarter too low. Six looser comparisons were from 56% too low to 31% too high, and four disputed or doubtful measurements were missed by factors of 2 to 9.", "known_errors": "Cells' barriers scatter by a median 21% of their mean. A missed chain leaves a barrier too high, and a missed site too low. Searched twice as hard from another seed, 11 barriers under 2.8 eV moved by a mean of 7% (37% at worst). Higher ones are usually too high: 11 moved by a mean of 12% (39% at worst), mostly downwards. The RPA, at r²SCAN's structures, differed from 113 full shells' barriers by a mean of 4%, and VASP's r²SCAN from 14 barriers by 1%. In cells four times as large, 9 barriers at charge +1 moved by a mean of 1.4%, and 3 other saddles weren't found again. Real films have rarer and deeper traps, and other defects, than a few small cells do.", "film_alone": {"atoms_in_a_cell": {"Nb": 30, "O": 75}, "density_g_per_cm3": 4.68, "r²SCAN_permittivity_at_Γ_as_a_median_of_three_cells": {"static": 28.26, "optical": 4.8}, "gap_at_Γ_eV": {"r²SCAN": 3.12, "r²SCAN+rVV10": 3.12, "PBEsol": 2.72, "HSE06": 4.12, "DD-PBE0": 4.53}}, "definitions": "A cell's barrier is the highest top on the lowest chain of hops found that takes the guest from its lowest site to a site at least 10 Å away, and counts from the lowest site. The search, in r²SCAN, pulled the guest from the low sites in many directions, ran elastic bands between some of them, converged the saddles that mattered, and relaxed to both sides of each. The other methods were run only at the first site and r²SCAN's one or two highest tops, so they can miss their own highest. It's that atom's own barrier, with no field and no other defect. The charge is the whole cell's, and the barrier has no correction for its images. The film's strain energy is that of its atoms as they stand, with the guest taken away, over the untouched film. Its lasting change compares the last site with the first, each emptied and relaxed. Two of the film's atoms count as bonded up to 0.33 Å over their covalent radii's sum, unless both are Si, Ge, B or P and they share two or more N, O or C neighbours. A bond is listed as broken or made only if their distance also changes by over 0.5 Å, and a metal's contacts with metals, Si or Ge aren't listed.", "this_charge's_mean_energy_over_the_stablest_at_mid-gap_eV": {"r²SCAN": 0.0, "HSE06": 0.0}, "mean_barrier_eV": {"r²SCAN": 3.35, "r²SCAN+rVV10": 3.34, "PBEsol": 2.92, "HSE06": 3.29, "DD-PBE0": 3.29}, "methods_spread_percent_of_r²SCAN's": 13, "methods_agree_on_the_cells'_order": true, "rates": {"about": "log₁₀ of the rate a second of such a move, from each method's mean barrier, with an assumed prefactor of 10¹³ a second, no field, and the film and the charge unchanged. An error of 0.2 eV is 1.5 powers of ten at 400 °C.", "100 °C": {"r²SCAN": -32.2, "r²SCAN+rVV10": -32.1, "PBEsol": -26.4, "HSE06": -31.4, "DD-PBE0": -31.4, "r²SCAN's_slowest_and_fastest_cells": [-42.9, -21.7]}, "400 °C": {"r²SCAN": -12.1, "r²SCAN+rVV10": -12.0, "PBEsol": -8.9, "HSE06": -11.6, "DD-PBE0": -11.6, "r²SCAN's_slowest_and_fastest_cells": [-18.0, -6.2]}}, "by_cell": {"cell 1": {"search": "5 paths that a learned potential proposed, 381 pulls and 8 bands met 144 sites and 42 converged saddles, in 18,244 force calls, of which the last 9,350 gained little or nothing.", "barrier_eV": {"r²SCAN": 4.14, "r²SCAN+rVV10": 4.12, "PBEsol": 3.65, "HSE06": 4.14, "DD-PBE0": 4.11}, "r²SCAN": {"lowest_site": {"film's_bonds_changed": {"broken": {"Nb–O": 2}, "made": {"Nb–O": 2}}, "neighbours_Å": "O 2.73, O 2.80, O 2.86, O 2.91, O 2.96, O 3.19, O 3.22, O 3.27, O 3.27", "guest's_Bader_charge_e": 0.89, "cell's_moment_μB": 0, "film's_strain_energy_eV": 0.34, "atoms_within_3.6_Å_of_the_guest_xyz": "O -1.56 0.66 2.15; O 2.15 1.79 -0.09; O 1.21 -2.57 -0.31; O -1.69 1.45 -1.86; O -2.91 -0.47 0.28; O 2.81 -0.50 -1.44; O -0.23 -2.14 2.40; O -0.14 3.23 -0.48; O -1.52 -2.89 0.21; O 0.71 0.36 3.33; O 0.81 1.73 -2.91; Nb 1.40 2.91 -1.44"}, "highest_top": {"distance_from_the_lowest_site_Å": 8.0, "film's_bonds_changed_since_then": {"broken": {"Nb–O": 1}, "made": {"Nb–O": 2}}, "neighbours_Å": "O 2.42, O 2.45, O 2.58, O 2.60, O 2.65, O 2.77, O 2.95, O 2.96", "guest's_Bader_charge_e": 0.81, "cell's_moment_μB": 0, "film's_strain_energy_eV": 1.72, "atoms_within_3.6_Å_of_the_guest_xyz": "O 0.79 2.20 0.64; O 0.06 -2.20 1.09; O -2.02 -1.26 -1.00; O -0.32 0.64 2.50; O 1.09 1.10 -2.15; O -1.56 1.80 -1.41; Nb -0.59 -2.72 -0.61; O 0.38 -1.95 -2.19; O 1.92 -0.34 2.22; Nb 0.51 2.63 -1.30; Nb 1.52 1.60 2.32; Nb -3.10 0.19 -1.42; O -3.37 0.86 0.41"}, "hops": [{"top_eV": 2.78, "neighbours_at_the_top_Å": "O 2.57, O 2.58, O 2.61, O 2.76, O 2.80, O 2.90, O 3.10, O 3.17, O 3.35", "next_site_eV": 1.09, "neighbours_there_Å": "O 2.59, O 2.66, O 2.68, O 2.82, O 2.95, O 2.95, O 2.95, O 2.98, O 3.13, O 3.33", "guest_moves_Å": 4.7, "film's_largest_move_Å": 1.2, "lesser_sites_passed": 3}, {"top_eV": 3.1, "neighbours_at_the_top_Å": "O 2.59, O 2.60, O 2.66, O 2.67, O 2.74, O 3.04, O 3.24, O 3.31, O 3.31, O 3.36, O 3.45", "next_site_eV": 2.43, "neighbours_there_Å": "O 2.53, O 2.63, O 2.68, O 2.71, O 2.73, O 2.80, O 2.86, O 2.92, O 3.09, O 3.25", "guest_moves_Å": 5.7, "film's_largest_move_Å": 1.3, "lesser_sites_passed": 1}, {"top_eV": 4.14, "neighbours_at_the_top_Å": "O 2.42, O 2.45, O 2.58, O 2.60, O 2.65, O 2.77, O 2.95, O 2.96", "next_site_eV": 1.55, "neighbours_there_Å": "O 2.58, O 2.65, O 2.65, O 2.76, O 2.82, O 2.84, O 2.96, O 2.97, O 3.27, O 3.34", "guest_moves_Å": 4.2, "film's_largest_move_Å": 1.3, "lesser_sites_passed": 1}, {"top_eV": 2.48, "neighbours_at_the_top_Å": "O 2.52, O 2.56, O 2.60, O 2.60, O 2.66, O 2.85, O 2.95", "next_site_eV": 1.88, "neighbours_there_Å": "O 2.50, O 2.57, O 2.61, O 2.65, O 2.77, O 2.87, O 2.89, O 3.08, O 3.27, O 3.38", "guest_moves_Å": 4.4, "film's_largest_move_Å": 0.8, "lesser_sites_passed": 2}], "film's_bonds_changed_at_the_end": {"broken": {"Nb–O": 3}, "made": {"Nb–O": 2}}, "lasting_change_in_the_film_eV": -0.04}}, "cell 2": {"search": "249 pulls and 8 bands met 84 sites and 20 converged saddles, in 9,926 force calls, of which the last 4,155 gained little or nothing.", "barrier_eV": {"r²SCAN": 2.57, "r²SCAN+rVV10": 2.56, "PBEsol": 2.19, "HSE06": 2.44, "DD-PBE0": 2.46}, "r²SCAN": {"lowest_site": {"film's_bonds_changed": {"broken": {"Nb–O": 7}, "made": {"Nb–O": 5}}, "neighbours_Å": "O 2.76, O 2.86, O 2.87, O 2.87, O 2.90, O 3.10, O 3.30, O 3.36, O 3.38", "guest's_Bader_charge_e": 0.89, "cell's_moment_μB": 0, "film's_strain_energy_eV": 0.64, "atoms_within_3.6_Å_of_the_guest_xyz": "O 2.06 -1.84 0.00; O -0.88 2.61 0.76; O 1.48 1.90 1.56; O -2.54 -0.17 1.32; O -2.37 -0.33 -1.64; O 1.57 2.41 -1.15; O 3.18 0.54 -0.69; O 1.16 -0.68 3.08; O -0.65 1.14 3.11; Nb -3.33 -0.89 -0.10; O -2.31 -2.60 -0.02; Nb 2.86 -1.38 -1.55; Nb 1.09 3.39 0.30; O -0.45 -0.37 -3.53"}, "highest_top": {"distance_from_the_lowest_site_Å": 3.8, "film's_bonds_changed_since_then": {"broken": {"Nb–O": 1}, "made": {"Nb–O": 1}}, "neighbours_Å": "O 2.50, O 2.51, O 2.55, O 2.62, O 2.64, O 2.73, O 2.77, O 3.22", "guest's_Bader_charge_e": 0.83, "cell's_moment_μB": 0, "film's_strain_energy_eV": 1.52, "atoms_within_3.6_Å_of_the_guest_xyz": "O 2.23 1.13 -0.23; O -2.00 0.71 1.34; O -1.06 -0.78 -2.18; O 1.34 -0.08 2.24; O 0.89 -2.18 -1.18; O -1.98 -1.80 0.55; O 0.43 2.32 1.44; Nb -1.04 -2.65 -1.14; O 0.32 1.72 -2.70; Nb -1.38 2.48 1.53; Nb 2.35 1.53 1.76; Nb 2.20 1.57 -1.98; O 1.80 -0.14 -2.99; Nb -2.81 -0.95 1.93; O -1.64 3.15 -0.29"}, "hops": [{"top_eV": 2.57, "neighbours_at_the_top_Å": "O 2.50, O 2.51, O 2.55, O 2.62, O 2.64, O 2.73, O 2.77, O 3.22", "next_site_eV": 2.31, "neighbours_there_Å": "O 2.45, O 2.54, O 2.69, O 2.71, O 2.77, O 2.79, O 2.96, Nb 2.98, O 3.07, O 3.13, O 3.38", "guest_moves_Å": 4.7, "film's_largest_move_Å": 0.9, "lesser_sites_passed": 1}, {"top_eV": 2.47, "neighbours_at_the_top_Å": "O 2.43, O 2.44, O 2.58, O 2.61, O 2.95, O 2.95, O 3.24, O 3.37", "next_site_eV": 0.43, "neighbours_there_Å": "O 2.61, O 2.62, O 2.71, O 2.73, O 2.87, O 2.91, O 3.02, O 3.05, O 3.14", "guest_moves_Å": 3.1, "film's_largest_move_Å": 1.6, "lesser_sites_passed": 1}, {"top_eV": 2.28, "neighbours_at_the_top_Å": "O 2.60, O 2.61, O 2.72, O 2.77, O 2.84, O 2.85, Nb 2.89, O 3.03, O 3.05, O 3.18", "next_site_eV": 1.43, "neighbours_there_Å": "O 2.53, O 2.71, O 2.71, O 2.71, O 2.77, O 2.82, O 2.88, O 3.14, O 3.33", "guest_moves_Å": 4.8, "film's_largest_move_Å": 0.8, "lesser_sites_passed": 1}, {"top_eV": 1.89, "neighbours_at_the_top_Å": "O 2.51, O 2.58, O 2.72, O 2.79, O 2.82, O 2.94, O 2.99, O 3.34, O 3.42", "next_site_eV": 0.78, "neighbours_there_Å": "O 2.62, O 2.65, O 2.65, O 2.74, O 2.82, O 2.83, O 3.04, O 3.20, O 3.26", "guest_moves_Å": 3.4, "film's_largest_move_Å": 0.9}], "film's_bonds_changed_at_the_end": {"made": {"Nb–O": 2}}, "lasting_change_in_the_film_eV": 0.02}}}, "run_times": ["further relaxations at one charge, in r²SCAN at the searches' cutoff, in our DFT code, 2 runs (106 atoms): 68 to 78 s each on one H100.", "a stretch of the search for hops, in r²SCAN at the searches' cutoff, in our DFT code, 4 runs (106 atoms): 375 to 924 s each on one H100.", "searches for saddles and their ends with a learned potential, and not DFT, 2 runs (106 atoms): 459 to 728 s each on one shared H100.", "saddles from proposed paths, in r²SCAN at the searches' cutoff, in our DFT code (106 atoms): 94 s on one H100.", "single points in r²SCAN, with the search for lower states, in our DFT code, 8 runs (105 to 106 atoms): 153 to 555 s each on 8 vCPUs (AMD EPYC 9755).", "single points in r²SCAN, then r²SCAN+rVV10, then PBEsol, with the search for lower states, in our DFT code, 5 runs (106 atoms): 138 to 181 s each on 8 vCPUs (AMD EPYC 9755).", "single points in HSE06, then DD-PBE0, with the search for lower states, in our DFT code, 5 runs (106 atoms): 17 to 24 s each on one H100.", "relaxations of the film with the guest taken out, in r²SCAN at the searches' cutoff, in our DFT code, 2 runs (105 atoms): 202 to 342 s each on 4 vCPUs (AMD EPYC 9755)."]}